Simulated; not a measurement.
{"series": "Selective deposition: EtI [iodoethane] on each surface", "what_changes": "the surface", "about": "These values are gathered from the members' own records, and the series may have further members that aren't given here. A pair of members is compared in the methods that have both. The methods disagree on it if two put it in opposite orders, each by more than any stated margin, and it's otherwise too close to tell if one is within that margin. Signs are counted likewise. A percentage is null where the mean size is within the margin. Agreement between methods doesn't show that they're right.", "quantities": [{"quantity": "the whole molecule's adsorption energy, in eV", "methods_and_checks": ["Plane-wave PAW DFT on slabs in the DFT code. Learned potentials proposed the structures, r²SCAN+rVV10 converged them, and any other method is a single point on those. Energies have no zero-point terms. The fastest of the searched reactions is taken for each member, by transition-state theory at 250 °C and 10 Pa, so its sort can change along the series. No rate can exceed the gas's collisions with a site. A star marks what is bound to the surface, and an amorphous face is one small patch, whose sites may not be typical. A product can fall back until its by-product leaves, or until a further step uses it up, which is assumed to take a second. An H atom that splits off an arriving molecule on a metal is assumed not to return. This method's transition states missed our check against measurements: r²SCAN+rVV10 put 18 of 19, mostly of small molecules on silicon and metals, lower against the gas than experiments do, and was off by 0.38 eV on average (76% of their mean size, or 3.7 decades in a rate at 250 °C), and rev-vdW-DF2 by 0.30 eV (59%). A second check judged r²SCAN+rVV10's mean errors by pass marks that we fixed beforehand. Its measurements are mostly of small molecules, and its desorptions mostly of weakly bound ones, near 200 K. The 55 free-energy barriers to desorption from metals were 22% off, mostly too high, which passes, but is no better than guessing one value for all (rev-vdW-DF2 was 30% off, mostly too low, and misses). Without Au and Ag r²SCAN+rVV10's error is 32%, which would miss. The 31 on bare oxides and graphite were 18% off, which passes (rev-vdW-DF2 was 29% off, and misses). The 20 prefactors of desorption were 1.5 decades off, mostly too high, which only just passes, but is no better than guessing one value for all. The 16 free-energy barriers to a first reaction on metals were 26% off, mostly too low, which misses (rev-vdW-DF2 was 26% off, mostly too low, and misses). The 14 free-energy barriers to a layer's decomposition on metals were 51% off, mostly too high, which misses, and is no better than guessing one value for all (rev-vdW-DF2 was 50% off, and misses). The worst was four times too high, in a perfect layer that left its fragments no free site, and 3 more layers gave no value. The 10 chances that a precursor reacts at a collision were 4.2 decades off, too high in 8, which misses, and is no better than guessing one value for all (rev-vdW-DF2 was 4.0 decades off, too high in 8, and misses). About half of those references are our estimates from the dose that saturates a face, whereas the calculation is for its best site. The 12 chances that H₂ or CH₄ reacts at a collision with a metal were 1.6 decades off, too high in 12, which passes (rev-vdW-DF2 was 1.0 decades off, too high in 10, and passes). The 43 full layers' densities were 27% off, which misses. On metals the outcome was right for 42 of 43 molecules that react on heating, and 18 of 27 that leave whole, which misses. Another 5 of its slowest cases hadn't ended. No rate was checked for a precursor of Mo, Ru or Hf, on a native oxide, or for any precursor on a layer. These are calculated steps on ideal slabs, and no forecast of whether or where a film grows, even where the methods agree. A rule that we built on such steps called 22 of 50 published cases of selective deposition rightly (44%), where always saying “no selectivity” gets 25."], "members": [{"member": "amorphous Al₂O₃ with 7.2 OH per nm²", "r²SCAN+rVV10": -0.66, "rev-vdW-DF2": -0.6, "optB88-vdW": -0.76, "HSE06-D3(BJ)": -0.77, "ωB97M-V": -0.71}, {"member": "amorphous HfO₂ with 6.7 OH per nm²", "r²SCAN+rVV10": -0.84, "rev-vdW-DF2": -0.71, "optB88-vdW": -0.89, "HSE06-D3(BJ)": -1.02, "ωB97M-V": -0.92}, {"member": "amorphous SiO₂ with 4.1 OH per nm²", "r²SCAN+rVV10": -0.75, "rev-vdW-DF2": -0.73, "optB88-vdW": -0.93, "HSE06-D3(BJ)": -0.88, "ωB97M-V": -0.76}, {"member": "amorphous Si₃N₄ with 4.3 NH₂ and 4.3 NH per nm²", "r²SCAN+rVV10": -0.6, "rev-vdW-DF2": -0.52, "optB88-vdW": -0.65, "HSE06-D3(BJ)": -0.71, "ωB97M-V": -0.62}, {"member": "bare Cu(111)", "r²SCAN+rVV10": -0.87, "rev-vdW-DF2": -0.66, "optB88-vdW": -0.7}, {"member": "bare Mo(110)", "r²SCAN+rVV10": -1.56, "rev-vdW-DF2": -1.41, "optB88-vdW": -1.4}, {"member": "bare Ru(0001)", "r²SCAN+rVV10": -1.62, "rev-vdW-DF2": -1.41, "optB88-vdW": -1.37}, {"member": "bare TiN(100)", "r²SCAN+rVV10": -0.71, "rev-vdW-DF2": -0.6, "optB88-vdW": -0.7}, {"member": "bare W(110)", "r²SCAN+rVV10": -1.55, "rev-vdW-DF2": -1.33, "optB88-vdW": -1.3}, {"member": "methylated amorphous SiO₂ (a model of SiOCH), with 2.8 Si–CH₃ and 1.4 OH per nm²", "r²SCAN+rVV10": -0.54, "rev-vdW-DF2": -0.53, "optB88-vdW": -0.73, "HSE06-D3(BJ)": -0.7, "ωB97M-V": -0.58}], "agreement": {"margin": 0.03, "all methods": {"on_each_member's_sign": {"agree": 10, "disagree": 0}, "on_each_pair's_order": {"agree": 33, "disagree": 5, "too_close_to_tell": 7}}, "rev-vdW-DF2 against r²SCAN+rVV10": {"on_each_member's_sign": {"agree": 10, "disagree": 0}, "on_each_pair's_order": {"agree": 38, "disagree": 1, "too_close_to_tell": 6}, "mean_difference": 0.12, "mean_absolute_difference_as_percent_of_the_mean_size": 12.4, "mean_absolute_difference_in_changes_between_members_as_percent_of_their_mean_size": 19.6}, "optB88-vdW against r²SCAN+rVV10": {"on_each_member's_sign": {"agree": 10, "disagree": 0}, "on_each_pair's_order": {"agree": 33, "disagree": 5, "too_close_to_tell": 7}, "mean_difference": 0.027, "mean_absolute_difference_as_percent_of_the_mean_size": 14.5, "mean_absolute_difference_in_changes_between_members_as_percent_of_their_mean_size": 42.0}, "HSE06-D3(BJ) against r²SCAN+rVV10": {"on_each_member's_sign": {"agree": 5, "disagree": 0}, "on_each_pair's_order": {"agree": 9, "disagree": 0, "too_close_to_tell": 1}, "mean_difference": -0.138, "mean_absolute_difference_as_percent_of_the_mean_size": 20.4, "mean_absolute_difference_in_changes_between_members_as_percent_of_their_mean_size": 25.3}, "ωB97M-V against r²SCAN+rVV10": {"on_each_member's_sign": {"agree": 5, "disagree": 0}, "on_each_pair's_order": {"agree": 10, "disagree": 0}, "mean_difference": -0.04, "mean_absolute_difference_as_percent_of_the_mean_size": 5.9, "mean_absolute_difference_in_changes_between_members_as_percent_of_their_mean_size": 22.7}}}, {"quantity": "the energy of the fastest reaction's top, from the reactants, in eV", "methods_and_checks": ["Plane-wave PAW DFT on slabs in the DFT code. Learned potentials proposed the structures, r²SCAN+rVV10 converged them, and any other method is a single point on those. Energies have no zero-point terms. The fastest of the searched reactions is taken for each member, by transition-state theory at 250 °C and 10 Pa, so its sort can change along the series. No rate can exceed the gas's collisions with a site. A star marks what is bound to the surface, and an amorphous face is one small patch, whose sites may not be typical. A product can fall back until its by-product leaves, or until a further step uses it up, which is assumed to take a second. An H atom that splits off an arriving molecule on a metal is assumed not to return. This method's transition states missed our check against measurements: r²SCAN+rVV10 put 18 of 19, mostly of small molecules on silicon and metals, lower against the gas than experiments do, and was off by 0.38 eV on average (76% of their mean size, or 3.7 decades in a rate at 250 °C), and rev-vdW-DF2 by 0.30 eV (59%). A second check judged r²SCAN+rVV10's mean errors by pass marks that we fixed beforehand. Its measurements are mostly of small molecules, and its desorptions mostly of weakly bound ones, near 200 K. The 55 free-energy barriers to desorption from metals were 22% off, mostly too high, which passes, but is no better than guessing one value for all (rev-vdW-DF2 was 30% off, mostly too low, and misses). Without Au and Ag r²SCAN+rVV10's error is 32%, which would miss. The 31 on bare oxides and graphite were 18% off, which passes (rev-vdW-DF2 was 29% off, and misses). The 20 prefactors of desorption were 1.5 decades off, mostly too high, which only just passes, but is no better than guessing one value for all. The 16 free-energy barriers to a first reaction on metals were 26% off, mostly too low, which misses (rev-vdW-DF2 was 26% off, mostly too low, and misses). The 14 free-energy barriers to a layer's decomposition on metals were 51% off, mostly too high, which misses, and is no better than guessing one value for all (rev-vdW-DF2 was 50% off, and misses). The worst was four times too high, in a perfect layer that left its fragments no free site, and 3 more layers gave no value. The 10 chances that a precursor reacts at a collision were 4.2 decades off, too high in 8, which misses, and is no better than guessing one value for all (rev-vdW-DF2 was 4.0 decades off, too high in 8, and misses). About half of those references are our estimates from the dose that saturates a face, whereas the calculation is for its best site. The 12 chances that H₂ or CH₄ reacts at a collision with a metal were 1.6 decades off, too high in 12, which passes (rev-vdW-DF2 was 1.0 decades off, too high in 10, and passes). The 43 full layers' densities were 27% off, which misses. On metals the outcome was right for 42 of 43 molecules that react on heating, and 18 of 27 that leave whole, which misses. Another 5 of its slowest cases hadn't ended. No rate was checked for a precursor of Mo, Ru or Hf, on a native oxide, or for any precursor on a layer. These are calculated steps on ideal slabs, and no forecast of whether or where a film grows, even where the methods agree. A rule that we built on such steps called 22 of 50 published cases of selective deposition rightly (44%), where always saying “no selectivity” gets 25."], "members": [{"member": "amorphous Al₂O₃ with 7.2 OH per nm²", "note": "O–H* + EtI → O–C₂H₅* + HI.", "r²SCAN+rVV10": 0.2, "rev-vdW-DF2": 0.24, "optB88-vdW": 0.13, "HSE06-D3(BJ)": 0.15, "ωB97M-V": 0.27}, {"member": "amorphous HfO₂ with 6.7 OH per nm²", "note": "EtI → I* + C₂H₅*.", "r²SCAN+rVV10": 0.23, "rev-vdW-DF2": 0.39, "optB88-vdW": 0.22, "HSE06-D3(BJ)": 0.24, "ωB97M-V": 0.4}, {"member": "amorphous SiO₂ with 4.1 OH per nm²", "note": "O–H* + EtI → O–C₂H₅* + HI.", "r²SCAN+rVV10": 1.26, "rev-vdW-DF2": 1.24, "optB88-vdW": 1.05, "HSE06-D3(BJ)": 1.34}, {"member": "amorphous Si₃N₄ with 4.3 NH₂ and 4.3 NH per nm²", "note": "N–H* + EtI → N–C₂H₅* + HI.", "r²SCAN+rVV10": 0.63, "rev-vdW-DF2": 0.65, "optB88-vdW": 0.52, "HSE06-D3(BJ)": 0.67, "ωB97M-V": 0.85}, {"member": "bare Cu(111)", "note": "EtI → I* + C₂H₅*.", "r²SCAN+rVV10": -0.61, "rev-vdW-DF2": -0.32, "optB88-vdW": -0.37}, {"member": "bare Mo(110)", "note": "EtI → I* + C₂H₅*. Another proposed path, which might be lower, came to nothing in DFT.", "r²SCAN+rVV10": -1.47, "rev-vdW-DF2": -1.31, "optB88-vdW": -1.31}, {"member": "bare Ru(0001)", "note": "EtI → C₂H₄* + I* + H*, in which further bonds part too. Another proposed path, which might be lower, came to nothing in DFT. Bonds other than its own changed too, and the energies include that.", "r²SCAN+rVV10": -1.48, "rev-vdW-DF2": -1.29, "optB88-vdW": -1.24}, {"member": "bare TiN(100)", "note": "EtI → I* + C₂H₅*. A path with no barrier was found."}, {"member": "bare W(110)", "note": "EtI → C₂H₅* + I*.", "r²SCAN+rVV10": -1.36, "rev-vdW-DF2": -1.13, "optB88-vdW": -1.11}, {"member": "methylated amorphous SiO₂ (a model of SiOCH), with 2.8 Si–CH₃ and 1.4 OH per nm²", "note": "O–H* + EtI → O–C₂H₅* + HI.", "r²SCAN+rVV10": 1.55, "rev-vdW-DF2": 1.48, "optB88-vdW": 1.33, "HSE06-D3(BJ)": 1.65}], "agreement": {"margin": 0.03, "all methods": {"on_each_member's_sign": {"agree": 9, "disagree": 0}, "on_each_pair's_order": {"agree": 34, "disagree": 0, "too_close_to_tell": 2}}, "rev-vdW-DF2 against r²SCAN+rVV10": {"on_each_member's_sign": {"agree": 9, "disagree": 0}, "on_each_pair's_order": {"agree": 34, "disagree": 0, "too_close_to_tell": 2}, "mean_difference": 0.111, "mean_absolute_difference_as_percent_of_the_mean_size": 13.4, "mean_absolute_difference_in_changes_between_members_as_percent_of_their_mean_size": 10.5}, "optB88-vdW against r²SCAN+rVV10": {"on_each_member's_sign": {"agree": 9, "disagree": 0}, "on_each_pair's_order": {"agree": 34, "disagree": 0, "too_close_to_tell": 2}, "mean_difference": 0.03, "mean_absolute_difference_as_percent_of_the_mean_size": 17.2, "mean_absolute_difference_in_changes_between_members_as_percent_of_their_mean_size": 16.6}, "HSE06-D3(BJ) against r²SCAN+rVV10": {"on_each_member's_sign": {"agree": 5, "disagree": 0}, "on_each_pair's_order": {"agree": 9, "disagree": 0, "too_close_to_tell": 1}, "mean_difference": 0.036, "mean_absolute_difference_as_percent_of_the_mean_size": 7.2, "mean_absolute_difference_in_changes_between_members_as_percent_of_their_mean_size": 9.9}, "ωB97M-V against r²SCAN+rVV10": {"on_each_member's_sign": {"agree": 3, "disagree": 0}, "on_each_pair's_order": {"agree": 2, "disagree": 0, "too_close_to_tell": 1}, "mean_difference": 0.153, "mean_absolute_difference_as_percent_of_the_mean_size": 43.4, "mean_absolute_difference_in_changes_between_members_as_percent_of_their_mean_size": 34.9}}}, {"quantity": "the fastest reaction's barrier from the bound molecule, in eV", "methods_and_checks": ["Plane-wave PAW DFT on slabs in the DFT code. Learned potentials proposed the structures, r²SCAN+rVV10 converged them, and any other method is a single point on those. Energies have no zero-point terms. The fastest of the searched reactions is taken for each member, by transition-state theory at 250 °C and 10 Pa, so its sort can change along the series. No rate can exceed the gas's collisions with a site. A star marks what is bound to the surface, and an amorphous face is one small patch, whose sites may not be typical. A product can fall back until its by-product leaves, or until a further step uses it up, which is assumed to take a second. An H atom that splits off an arriving molecule on a metal is assumed not to return. This method's transition states missed our check against measurements: r²SCAN+rVV10 put 18 of 19, mostly of small molecules on silicon and metals, lower against the gas than experiments do, and was off by 0.38 eV on average (76% of their mean size, or 3.7 decades in a rate at 250 °C), and rev-vdW-DF2 by 0.30 eV (59%). A second check judged r²SCAN+rVV10's mean errors by pass marks that we fixed beforehand. Its measurements are mostly of small molecules, and its desorptions mostly of weakly bound ones, near 200 K. The 55 free-energy barriers to desorption from metals were 22% off, mostly too high, which passes, but is no better than guessing one value for all (rev-vdW-DF2 was 30% off, mostly too low, and misses). Without Au and Ag r²SCAN+rVV10's error is 32%, which would miss. The 31 on bare oxides and graphite were 18% off, which passes (rev-vdW-DF2 was 29% off, and misses). The 20 prefactors of desorption were 1.5 decades off, mostly too high, which only just passes, but is no better than guessing one value for all. The 16 free-energy barriers to a first reaction on metals were 26% off, mostly too low, which misses (rev-vdW-DF2 was 26% off, mostly too low, and misses). The 14 free-energy barriers to a layer's decomposition on metals were 51% off, mostly too high, which misses, and is no better than guessing one value for all (rev-vdW-DF2 was 50% off, and misses). The worst was four times too high, in a perfect layer that left its fragments no free site, and 3 more layers gave no value. The 10 chances that a precursor reacts at a collision were 4.2 decades off, too high in 8, which misses, and is no better than guessing one value for all (rev-vdW-DF2 was 4.0 decades off, too high in 8, and misses). About half of those references are our estimates from the dose that saturates a face, whereas the calculation is for its best site. The 12 chances that H₂ or CH₄ reacts at a collision with a metal were 1.6 decades off, too high in 12, which passes (rev-vdW-DF2 was 1.0 decades off, too high in 10, and passes). The 43 full layers' densities were 27% off, which misses. On metals the outcome was right for 42 of 43 molecules that react on heating, and 18 of 27 that leave whole, which misses. Another 5 of its slowest cases hadn't ended. No rate was checked for a precursor of Mo, Ru or Hf, on a native oxide, or for any precursor on a layer. These are calculated steps on ideal slabs, and no forecast of whether or where a film grows, even where the methods agree. A rule that we built on such steps called 22 of 50 published cases of selective deposition rightly (44%), where always saying “no selectivity” gets 25."], "members": [{"member": "amorphous Al₂O₃ with 7.2 OH per nm²", "note": "O–H* + EtI → O–C₂H₅* + HI.", "r²SCAN+rVV10": 0.85, "rev-vdW-DF2": 0.83, "optB88-vdW": 0.89, "HSE06-D3(BJ)": 0.92, "ωB97M-V": 0.98}, {"member": "amorphous HfO₂ with 6.7 OH per nm²", "note": "EtI → I* + C₂H₅*.", "r²SCAN+rVV10": 1.06, "rev-vdW-DF2": 1.1, "optB88-vdW": 1.11, "HSE06-D3(BJ)": 1.27, "ωB97M-V": 1.32}, {"member": "amorphous SiO₂ with 4.1 OH per nm²", "note": "O–H* + EtI → O–C₂H₅* + HI.", "r²SCAN+rVV10": 2.0, "rev-vdW-DF2": 1.96, "optB88-vdW": 1.98, "HSE06-D3(BJ)": 2.22}, {"member": "amorphous Si₃N₄ with 4.3 NH₂ and 4.3 NH per nm²", "note": "N–H* + EtI → N–C₂H₅* + HI.", "r²SCAN+rVV10": 1.23, "rev-vdW-DF2": 1.17, "optB88-vdW": 1.17, "HSE06-D3(BJ)": 1.38, "ωB97M-V": 1.48}, {"member": "bare Cu(111)", "note": "EtI → I* + C₂H₅*.", "r²SCAN+rVV10": 0.26, "rev-vdW-DF2": 0.34, "optB88-vdW": 0.33}, {"member": "bare Mo(110)", "note": "EtI → I* + C₂H₅*. Another proposed path, which might be lower, came to nothing in DFT.", "r²SCAN+rVV10": 0.09, "rev-vdW-DF2": 0.09, "optB88-vdW": 0.09}, {"member": "bare Ru(0001)", "note": "EtI → C₂H₄* + I* + H*, in which further bonds part too. Another proposed path, which might be lower, came to nothing in DFT. Bonds other than its own changed too, and the energies include that.", "r²SCAN+rVV10": 0.14, "rev-vdW-DF2": 0.12, "optB88-vdW": 0.13}, {"member": "bare W(110)", "note": "EtI → C₂H₅* + I*.", "r²SCAN+rVV10": 0.19, "rev-vdW-DF2": 0.2, "optB88-vdW": 0.18}, {"member": "methylated amorphous SiO₂ (a model of SiOCH), with 2.8 Si–CH₃ and 1.4 OH per nm²", "note": "O–H* + EtI → O–C₂H₅* + HI.", "r²SCAN+rVV10": 2.09, "rev-vdW-DF2": 2.01, "optB88-vdW": 2.06, "HSE06-D3(BJ)": 2.35}], "agreement": {"margin": 0.03, "all methods": {"on_each_member's_sign": {"agree": 9, "disagree": 0}, "on_each_pair's_order": {"agree": 35, "disagree": 0, "too_close_to_tell": 1}}, "rev-vdW-DF2 against r²SCAN+rVV10": {"on_each_member's_sign": {"agree": 9, "disagree": 0}, "on_each_pair's_order": {"agree": 35, "disagree": 0, "too_close_to_tell": 1}, "mean_difference": -0.01, "mean_absolute_difference_as_percent_of_the_mean_size": 4.4, "mean_absolute_difference_in_changes_between_members_as_percent_of_their_mean_size": 6.4}, "optB88-vdW against r²SCAN+rVV10": {"on_each_member's_sign": {"agree": 9, "disagree": 0}, "on_each_pair's_order": {"agree": 36, "disagree": 0}, "mean_difference": 0.00333, "mean_absolute_difference_as_percent_of_the_mean_size": 3.7, "mean_absolute_difference_in_changes_between_members_as_percent_of_their_mean_size": 5.4}, "HSE06-D3(BJ) against r²SCAN+rVV10": {"on_each_member's_sign": {"agree": 5, "disagree": 0}, "on_each_pair's_order": {"agree": 10, "disagree": 0}, "mean_difference": 0.182, "mean_absolute_difference_as_percent_of_the_mean_size": 12.6, "mean_absolute_difference_in_changes_between_members_as_percent_of_their_mean_size": 13.2}, "ωB97M-V against r²SCAN+rVV10": {"on_each_member's_sign": {"agree": 3, "disagree": 0}, "on_each_pair's_order": {"agree": 3, "disagree": 0}, "mean_difference": 0.213, "mean_absolute_difference_as_percent_of_the_mean_size": 20.4, "mean_absolute_difference_in_changes_between_members_as_percent_of_their_mean_size": 34.2}}}, {"quantity": "the fastest reaction's effective free-energy barrier G at 250 °C and 10 Pa, in eV, such that its rate for a site is (kT/h) exp(−G/kT)", "methods_and_checks": ["Plane-wave PAW DFT on slabs in the DFT code. Learned potentials proposed the structures, r²SCAN+rVV10 converged them, and any other method is a single point on those. Energies have no zero-point terms. The fastest of the searched reactions is taken for each member, by transition-state theory at 250 °C and 10 Pa, so its sort can change along the series. No rate can exceed the gas's collisions with a site. A star marks what is bound to the surface, and an amorphous face is one small patch, whose sites may not be typical. A product can fall back until its by-product leaves, or until a further step uses it up, which is assumed to take a second. An H atom that splits off an arriving molecule on a metal is assumed not to return. This method's transition states missed our check against measurements: r²SCAN+rVV10 put 18 of 19, mostly of small molecules on silicon and metals, lower against the gas than experiments do, and was off by 0.38 eV on average (76% of their mean size, or 3.7 decades in a rate at 250 °C), and rev-vdW-DF2 by 0.30 eV (59%). A second check judged r²SCAN+rVV10's mean errors by pass marks that we fixed beforehand. Its measurements are mostly of small molecules, and its desorptions mostly of weakly bound ones, near 200 K. The 55 free-energy barriers to desorption from metals were 22% off, mostly too high, which passes, but is no better than guessing one value for all (rev-vdW-DF2 was 30% off, mostly too low, and misses). Without Au and Ag r²SCAN+rVV10's error is 32%, which would miss. The 31 on bare oxides and graphite were 18% off, which passes (rev-vdW-DF2 was 29% off, and misses). The 20 prefactors of desorption were 1.5 decades off, mostly too high, which only just passes, but is no better than guessing one value for all. The 16 free-energy barriers to a first reaction on metals were 26% off, mostly too low, which misses (rev-vdW-DF2 was 26% off, mostly too low, and misses). The 14 free-energy barriers to a layer's decomposition on metals were 51% off, mostly too high, which misses, and is no better than guessing one value for all (rev-vdW-DF2 was 50% off, and misses). The worst was four times too high, in a perfect layer that left its fragments no free site, and 3 more layers gave no value. The 10 chances that a precursor reacts at a collision were 4.2 decades off, too high in 8, which misses, and is no better than guessing one value for all (rev-vdW-DF2 was 4.0 decades off, too high in 8, and misses). About half of those references are our estimates from the dose that saturates a face, whereas the calculation is for its best site. The 12 chances that H₂ or CH₄ reacts at a collision with a metal were 1.6 decades off, too high in 12, which passes (rev-vdW-DF2 was 1.0 decades off, too high in 10, and passes). The 43 full layers' densities were 27% off, which misses. On metals the outcome was right for 42 of 43 molecules that react on heating, and 18 of 27 that leave whole, which misses. Another 5 of its slowest cases hadn't ended. No rate was checked for a precursor of Mo, Ru or Hf, on a native oxide, or for any precursor on a layer. These are calculated steps on ideal slabs, and no forecast of whether or where a film grows, even where the methods agree. A rule that we built on such steps called 22 of 50 published cases of selective deposition rightly (44%), where always saying “no selectivity” gets 25."], "members": [{"member": "amorphous Al₂O₃ with 7.2 OH per nm²", "note": "O–H* + EtI → O–C₂H₅* + HI. In r²SCAN+rVV10 that rate is 10^-2.1 s⁻¹.", "r²SCAN+rVV10": 1.57, "rev-vdW-DF2": 1.61, "optB88-vdW": 1.5, "HSE06-D3(BJ)": 1.52, "ωB97M-V": 1.65}, {"member": "amorphous HfO₂ with 6.7 OH per nm²", "note": "EtI → I* + C₂H₅*. In r²SCAN+rVV10 that rate is 10^-2.4 s⁻¹.", "r²SCAN+rVV10": 1.6, "rev-vdW-DF2": 1.76, "optB88-vdW": 1.59, "HSE06-D3(BJ)": 1.62, "ωB97M-V": 1.77}, {"member": "amorphous SiO₂ with 4.1 OH per nm²", "note": "O–H* + EtI → O–C₂H₅* + HI. In r²SCAN+rVV10 that rate is 10^-11.7 s⁻¹.", "r²SCAN+rVV10": 2.56, "rev-vdW-DF2": 2.55, "optB88-vdW": 2.36, "HSE06-D3(BJ)": 2.65}, {"member": "amorphous Si₃N₄ with 4.3 NH₂ and 4.3 NH per nm²", "note": "N–H* + EtI → N–C₂H₅* + HI. In r²SCAN+rVV10 that rate is 10^-6.5 s⁻¹.", "r²SCAN+rVV10": 2.03, "rev-vdW-DF2": 2.05, "optB88-vdW": 1.92, "HSE06-D3(BJ)": 2.08, "ωB97M-V": 2.26}, {"member": "bare Cu(111)", "note": "EtI → I* + C₂H₅*. In r²SCAN+rVV10 that rate is 10^4.2 s⁻¹.", "r²SCAN+rVV10": 0.91, "rev-vdW-DF2": 1.35, "optB88-vdW": 1.37}, {"member": "bare Mo(110)", "note": "EtI → I* + C₂H₅*. Another proposed path, which might be lower, came to nothing in DFT. In r²SCAN+rVV10 that rate is 10^4.3 s⁻¹.", "r²SCAN+rVV10": 0.91, "rev-vdW-DF2": 0.91, "optB88-vdW": 0.91}, {"member": "bare Ru(0001)", "note": "EtI → C₂H₄* + I* + H*, in which further bonds part too. Another proposed path, which might be lower, came to nothing in DFT. Bonds other than its own changed too, and the energies include that. In r²SCAN+rVV10 that rate is 10^4.3 s⁻¹.", "r²SCAN+rVV10": 0.91, "rev-vdW-DF2": 0.91, "optB88-vdW": 0.91}, {"member": "bare TiN(100)", "note": "EtI → I* + C₂H₅*. A path with no barrier was found. In r²SCAN+rVV10 that rate is 10^4.3 s⁻¹.", "r²SCAN+rVV10": 0.91, "rev-vdW-DF2": 0.96, "optB88-vdW": 0.91}, {"member": "bare W(110)", "note": "EtI → C₂H₅* + I*. In r²SCAN+rVV10 that rate is 10^4.3 s⁻¹.", "r²SCAN+rVV10": 0.91, "rev-vdW-DF2": 0.91, "optB88-vdW": 0.91}, {"member": "methylated amorphous SiO₂ (a model of SiOCH), with 2.8 Si–CH₃ and 1.4 OH per nm²", "note": "O–H* + EtI → O–C₂H₅* + HI. In r²SCAN+rVV10 that rate is 10^-14.5 s⁻¹.", "r²SCAN+rVV10": 2.86, "rev-vdW-DF2": 2.79, "optB88-vdW": 2.65, "HSE06-D3(BJ)": 2.96}], "agreement": {"margin": 0.05, "all methods": {"on_each_member's_sign": {"agree": 10, "disagree": 0}, "on_each_pair's_order": {"agree": 34, "disagree": 0, "too_close_to_tell": 11}}, "rev-vdW-DF2 against r²SCAN+rVV10": {"on_each_member's_sign": {"agree": 10, "disagree": 0}, "on_each_pair's_order": {"agree": 34, "disagree": 0, "too_close_to_tell": 11}, "mean_difference": 0.063, "mean_absolute_difference_as_percent_of_the_mean_size": 5.2, "mean_absolute_difference_in_changes_between_members_as_percent_of_their_mean_size": 16.5}, "optB88-vdW against r²SCAN+rVV10": {"on_each_member's_sign": {"agree": 10, "disagree": 0}, "on_each_pair's_order": {"agree": 34, "disagree": 0, "too_close_to_tell": 11}, "mean_difference": -0.014, "mean_absolute_difference_as_percent_of_the_mean_size": 7.0, "mean_absolute_difference_in_changes_between_members_as_percent_of_their_mean_size": 21.9}, "HSE06-D3(BJ) against r²SCAN+rVV10": {"on_each_member's_sign": {"agree": 5, "disagree": 0}, "on_each_pair's_order": {"agree": 9, "disagree": 0, "too_close_to_tell": 1}, "mean_difference": 0.042, "mean_absolute_difference_as_percent_of_the_mean_size": 2.9, "mean_absolute_difference_in_changes_between_members_as_percent_of_their_mean_size": 10.5}, "ωB97M-V against r²SCAN+rVV10": {"on_each_member's_sign": {"agree": 3, "disagree": 0}, "on_each_pair's_order": {"agree": 2, "disagree": 0, "too_close_to_tell": 1}, "mean_difference": 0.16, "mean_absolute_difference_as_percent_of_the_mean_size": 9.2, "mean_absolute_difference_in_changes_between_members_as_percent_of_their_mean_size": 32.6}}}]}